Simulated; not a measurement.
{"formula": "EuPdSb", "space_group": "Pnma", "property": "altermagnetism and spin splitting", "method": {"name": "r²SCAN", "program": "dft", "known_error": "Its classing of a given order agreed with a second analysis for all 137 antiferromagnets in our tests, so it is as sure as the calculated order and structure."}, "notes": ["The values leave out spin–orbit coupling.", "The remaining notes are on the crystal's structure and ground state.", "r²SCAN can make the volume of a compound of divalent Eu 5% too small.", "A non-collinear magnetic order, of which none was calculated, may be lower.", "r²SCAN puts europium's filled 4f states too high, which often closes a gap.", "r²SCAN can choose the wrong magnetic order in a metal."], "caution": "Some of these results are doubtful; see the notes after them.", "structure": {"cell": {"a": 7.625, "b": 4.701, "c": 7.959}, "sites": [["Eu", "4c", 0.0069, 0.25, 0.2031], ["Pd", "4c", 0.3144, 0.25, 0.9198], ["Sb", "4c", 0.198, 0.25, 0.5929]], "relaxed_in": "r²SCAN", "starting_structure": "a calculated one from the Materials Project"}, "values": {"is_altermagnet": false, "largest_spin_moment_within_a_sphere_μB": 6.76, "best_other_order_less_best_altermagnet_meV_per_magnetic_atom": -2.7}, "ground_state": {"method": "r²SCAN", "program": "dft", "energy_above_hull_meV_per_atom": 0, "magnetic_order": "antiferromagnetic"}, "notes_on_the_results": {"notes": ["In the calculated order, spins are parallel out to 3.88 Å, and opposed in half of the Eu–Eu pairs at 4.00 Å and in all at 4.70 Å. The real crystal's pattern can be another.", "It isn't an altermagnet, since a translation takes one spin's atoms to the other's, which makes the two spins' bands the same at every k-point. Of the orders that were searched, the best altermagnet lies within 4 meV per Eu of it, which is too close to rank. That compares the best order of each sort on the structure and k-points of the search's rougher runs, and so leaves out what each gains by relaxing.", "The remaining notes are on the crystal's structure and ground state.", "Learned potentials relaxed some other structures of this formula and put them higher, and DFT didn't calculate them, so one may still be lower.", "Spin–orbit coupling takes the ground state's density of states at the Fermi level from 0.82 to 1.33 per eV per atom. So large a change may come from a sharp peak, and is then unreliable."]}}